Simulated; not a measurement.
{"formula": "ZrMn2Pd8", "space_group": "C2/m", "property": "altermagnetism and spin splitting", "method": {"name": "r²SCAN", "program": "dft", "known_error": "Its classing of a given order agreed with a second analysis for all 137 antiferromagnets in our tests, so it is as sure as the calculated order and structure."}, "notes": ["In the calculated order, spins are opposed in all of the Mn–Mn pairs at 2.93 Å and in none at 4.01 Å. The real crystal's pattern can be another.", "The remaining notes are on the crystal's structure and ground state.", "r²SCAN can give a metal moments that are too large, or that the real one lacks, and can choose the wrong order."], "structure": {"cell": {"a": 14.104, "b": 4.007, "c": 6.236, "beta": 106.41}, "sites": [["Zr", "2a", 0, 0, 0], ["Mn", "4i", 0.2752, 0, 0.3533], ["Pd", "4i", 0.0958, 0, 0.4576], ["Pd", "4i", 0.1818, 0, 0.9177], ["Pd", "4i", 0.3594, 0, 0.8087], ["Pd", "4i", 0.4551, 0, 0.275]], "relaxed_in": "r²SCAN", "starting_structure": "a calculated one from the Alexandria database"}, "values": {"is_altermagnet": false, "largest_spin_moment_within_a_sphere_μB": 4.14}, "ground_state": {"method": "r²SCAN", "program": "dft", "energy_above_hull_meV_per_atom": 47, "magnetic_order": "antiferromagnetic"}, "notes_on_the_results": {"notes": ["It isn't an altermagnet, since a translation takes one spin's atoms to the other's, which makes the two spins' bands the same at every k-point. None of the orders that were searched is one."]}}